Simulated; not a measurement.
{"formula": "La2Ir3Sn", "space_group": "R-3m", "property": "electric field gradients and quadrupole couplings", "method": {"name": "r²SCAN", "program": "dft", "known_error": "These runs use's own PAW data, which differ from the ground state's."}, "notes": ["The gradients are for atoms at rest. Vzz is the tensor's principal value of largest size. A coupling is the size of eQVzz/h, for the isotope's tabulated quadrupole moment Q (Stone, IAEA, INDC(NDS)-0833, 2021).", "Spin–orbit coupling is left out, which can move the gradients at and beside Ir and Sn. In our tests it moved some heavy elements' by next to nothing, and Bi's in Bi₂Se₃ by over half."], "caution": "Some of these results are doubtful; see the notes after them.", "values": {"sites": {"La": {"Vzz_1e21_V_per_m2": 5.96, "asymmetry": 0.0, "isotope": "139La", "quadrupole_coupling_size_MHz": 29.7, "highest_NQR_line_MHz": 6.37}, "Ir": {"Vzz_1e21_V_per_m2": 15.2, "asymmetry": 0.99, "isotope": "191Ir", "quadrupole_coupling_size_MHz": 300, "highest_NQR_line_MHz": 172}, "Sn": {"Vzz_1e21_V_per_m2": -4.2, "asymmetry": 0.0}}}, "structure": {"cell": {"a": 5.779, "c": 12.737}, "sites": [["La", "6c", 0, 0, 0.3753], ["Ir", "9d", 0.5, 0, 0.5], ["Sn", "3a", 0, 0, 0]], "relaxed_in": "r²SCAN", "starting_structure": "a guess, made by putting other elements into a known structure and scaling its cell"}, "ground_state": {"method": "r²SCAN", "program": "dft", "energy_above_hull_meV_per_atom": 110, "magnetic_order": "none"}, "notes_on_the_results": {"notes": ["By Löwdin's projections in the DFT code, Ir's d orbitals hold 8.10 electrons, and dxy + dx²−y² − (dxz + dyz)/2 − dz² is −0.10, with z along the axis of Vzz. These counts move charge from anions to cations, so they compare only between sites with like neighbours, and to about 0.03 electron. A positive imbalance makes Vzz more positive, but uneven p orbitals, which aren't counted, often outweigh it.", "The gradient at Ir is less sure than the known error says.", "At La and Sn, a coarser mesh of k-points may change the gradient by up to a quarter, or by 0.04 × 10²¹ V/m² where it is small.", "Where the asymmetry is near 1, Vzz's sign and axis say little."]}, "run_times": {"this_property": ["r²SCAN single point with electric field gradients (6 atoms, 15×15×15 k-mesh): 94 s on 4 vCPUs (Intel Xeon).", "r²SCAN single point with electric field gradients on a coarser k-mesh as a check (6 atoms, 12×12×12 k-mesh): 50 s on 4 vCPUs (Intel Xeon).", "r²SCAN single point (6 atoms, 9×9×9 k-mesh): 17 s on 4 vCPUs (AMD EPYC).", "Together these used 11 vCPU-minutes."]}}